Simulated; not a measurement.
{"formula": "YNiIn2", "space_group": "Cmcm", "property": "surface energy and work function", "of": {"face": "(0 1 0)", "termination": "Y, with 2 In at 0.81 Å beneath it as cut"}, "method": {"name": "r²SCAN on a slab", "program": "dft", "known_error": "In our r²SCAN tests, work functions were 0.2 eV too low on average and up to 0.7 (37 faces of 16 crystals), and five elements' mean surface energies within 21% of measurement; compounds' are untested."}, "notes": ["The slab has no spin, so any moment that Ni would take up at the face is left out.", "The surface stress is rough: in our test on one face of a metal, it went from 0.8 to 1.9 N/m with the mesh and the thickness.", "The cut breaks 25.4 Y–In (3.42 Å), 6.4 In–In (3.11 Å) and 6.4 Y–Ni (2.93 Å) bonds per nm², for the two new faces together.", "The slab is bare and stoichiometric. A learned potential (PET-OMat) chose its cut and starting positions, from which r²SCAN relaxed it. A reconstruction may have been missed, and no other thickness was tried."], "structure": {"cell": {"a": 4.311, "b": 10.467, "c": 7.3}, "sites": [["Y", "4c", 0, 0.0674, 0.25], ["Ni", "4c", 0, 0.7876, 0.25], ["In", "8f", 0, 0.3553, 0.0496]], "relaxed_in": "r²SCAN", "starting_structure": "a measured one from the Crystallography Open Database", "slab": {"atoms": 24, "thickness_A": 15.7, "surface_cell": {"a": 4.31, "b": 7.3, "gamma": 90.0}}}, "values": {"surface_energy_J_per_m2": 1.11, "work_function_eV": 3.23, "tensile_surface_stress_averaged_over_directions_N_per_m": 0.2, "outer_atoms_move_out_from_slab_middle_A": {"Y": -0.29}}, "ground_state": {"method": "r²SCAN", "program": "dft", "energy_above_hull_meV_per_atom": 0, "magnetic_order": "none"}, "run_times": {"this_property": ["The learned potential PET-OMat, first guess at the structure, which DFT may not use (8 atoms): 11 s on 4 vCPUs (AMD EPYC).", "The learned potential PET-OMat, screening and relaxations of candidate slabs, 3 runs (at most 112 atoms): from 21 s (1 face) to 2.0 min (14 faces) on 16 vCPUs, summing to 2.8 min.", "r²SCAN relaxation in a fixed cell, 3 runs (cell with vacuum): from 14 s (16 atoms, 81 k-points, 5 steps) to 62 s (40 atoms, 20 k-points, 5 steps) on 16 vCPUs, summing to 2.0 min.", "r²SCAN single point, 6 runs: from 9 s (8 atoms, 1,521 k-points) to 95 s (40 atoms, 48 k-points, cell with vacuum) on 16 vCPUs, summing to 5.5 min.", "Together these used 2.8 vCPU-hours.", "These runs were for 3 cuts of its faces together."]}}